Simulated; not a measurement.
{"formula": "RbPbScCl6", "space_group": "P-31c", "property": "spin–orbit splittings at the band edges", "method": {"name": "r²SCAN with spin–orbit coupling", "program": "dft", "known_error": "In our tests on 11 semiconductors with no atom heavier than tellurium, r²SCAN's split-off energies were typically 5% under the measured ones (in Carrier and Wei, arXiv:cond-mat/0403409), while its gaps are usually too narrow, and its spin splittings have had only one test against measurement (Sakano et al., arXiv:1205.3005)."}, "notes": ["The bands, and so the gap, were made self-consistent with spin–orbit coupling, with no atom moved.", "The crystal has an inversion, which with time reversal keeps every level twofold, so no band's spins are split.", "The remaining notes are on the crystal's structure and ground state.", "The gap of a halide in r²SCAN+rVV10 is typically 25 to 35% too narrow, by our tests.", "With spin–orbit coupling a gap in r²SCAN+rVV10 is usually too narrow, so it needn't be nearer the real one than the gap without."], "structure": {"cell": {"a": 7.131, "c": 13.092}, "sites": [["Rb", "2b", 0, 0, 0], ["Pb", "2c", "1/3", "2/3", 0.25], ["Sc", "2d", "2/3", "1/3", 0.25], ["Cl", "12i", 0.0404, 0.3928, 0.6383]], "relaxed_in": "r²SCAN+rVV10", "starting_structure": "a calculated one from the Alexandria database"}, "values": {"r²SCAN_gap_without_the_coupling_eV": 4.05, "r²SCAN_gap_with_the_coupling_eV": 3.85, "valence_top_at": "K", "conduction_bottom_at": "K", "valence_spin_splitting_meV": 0, "valence_spin_splitting_coefficient_α_eV_Å": 0, "conduction_spin_splitting_meV": 0, "conduction_spin_splitting_coefficient_α_eV_Å": 0}, "ground_state": {"method": "r²SCAN+rVV10", "program": "dft", "energy_above_hull_meV_per_atom": 46, "magnetic_order": "none"}, "notes_on_the_results": {"notes": ["Without the coupling, neither edge is a threefold level that lies clear of the other bands, so no split-off energy is given."]}, "run_times": {"this_property": ["r²SCAN single point, 2 runs (18 atoms): 16 s (32 k-points) and 21 s (75 k-points) on 4 vCPUs (Intel Xeon).", "r²SCAN single point with band energies, 3 runs (18 atoms, 32 k-points): from 7 s (bands at 21 k-points) to 14 s (bands at 26 k-points) on 16 vCPUs, summing to 29 s.", "r²SCAN+SOC single point with band energies (18 atoms, 32 k-points, with a search for the band edges over many further k-points): 12 s on 16 vCPUs (AMD EPYC).", "Together these used 13 vCPU-minutes."]}}